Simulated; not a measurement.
{"formula": "Ba2GaNbO6", "space_group": "R-3m", "property": "relaxed structure and formation energy", "method": {"name": "r²SCAN", "program": "dft", "known_error": "On oxides and halides in our tests, it missed measured formation enthalpies by 0.07 eV per atom and volumes by 1% on average. Its competing phases and elements may have used any of our builds. Put on one zero, their energies agreed within 0.13 meV per atom in nine of ten, but about one magnetic run in fifty ended in another state."}, "notes": ["A learned potential took the relaxation's first steps, and DFT finished it. No distortion of lower symmetry was looked for, except any that an order of spins or orbitals brings, so the crystal may be unstable against one.", "The hull is built from a list of measured and predicted phases of these elements, in the same method. Most of those were relaxed by a learned potential and then loosely by DFT, which in a few left the potential's cell as it was.", "In our tests the cohesive energies of 22 transition metals missed by 0.4 eV per atom on average, and a compound carries its elements' errors in proportion.", "A label such as Ba1 counts that element's sites, in the structure's order.", "The formation energy is relative to bcc Ba, α-Ga, bcc Nb and O₂ molecules.", "In a wide-gap oxide of Ti, V, Nb, Ta, Mo or W, the gap in r²SCAN is typically 0 to 15% below the measured edge of absorption, by our tests."], "values": {"formation_energy_eV_per_atom": -2.898, "energy_above_hull_meV_per_atom": 45, "cohesive_energy_eV_per_atom": 5.94, "band_gap_eV": 3.58, "gap_is_direct": true, "least_direct_gap_eV": 3.58, "density_g_per_cm3": 6.41, "volume_Å3_per_atom": 13.81, "magnetic_order": "none", "dimensions_of_bonding": 3, "is_polar": false, "nearest_neighbours_Å": {"Ga–O": 1.93, "Nb–O": 1.98, "Ba–O": 2.74}, "neighbours": {"Ba1": "12 O (6 at 2.90, 3 at 2.94 and 3 at 3.01 Å) [BaO₁₂ anticuboctahedron]", "Ba2": "12 O (3 at 2.74, 6 at 2.91 and 3 at 3.09 Å) [BaO₁₂ cuboctahedron]", "Ga": "6 O (3 at 1.93 and 3 at 2.13 Å)", "Nb1 and Nb2": "6 O at 1.98 to 2.00 Å [NbO₆ octahedron, angles 85 to 95°]", "O1 and O2": "1 Nb at 1.98 to 2.00 Å, 1 Ga at 1.93 to 2.13 Å (Nb–O–Ga 82 to 174°) and 4 Ba at 2.74 to 3.09 Å"}, "shortest_distances_of_other_pairs_Å": {"Ga–Nb": 2.69, "Ba–Ga": 3.4, "Ba–Nb": 3.52, "Ba–Ba": 3.99}, "lowest_mixture_of_other_formulas": [{"formula": "Ba5Nb4O15", "space_group": "P-3m1", "share_of_atoms": 0.6, "formation_energy_eV_per_atom": -3.21, "structure_is_from": "the Materials Project"}, {"formula": "Ba3Ga4O9", "space_group": "P-1", "share_of_atoms": 0.4, "formation_energy_eV_per_atom": -2.528, "structure_is_from": "the Materials Project"}], "energy_above_that_mixture_meV_per_atom": 39}, "structure": {"cell": {"a": 5.797, "c": 28.47}, "sites": [["Ba", "6c", 0, 0, 0.1285], ["Ba", "6c", 0, 0, 0.2827], ["Ga", "6c", 0, 0, 0.4054], ["Nb", "3a", 0, 0, 0], ["Nb", "3b", 0, 0, 0.5], ["O", "18h", 0.1544, 0.8456, 0.4565], ["O", "18h", 0.1639, 0.8361, 0.0398]], "relaxed_in": "r²SCAN", "before_relaxation": {"source": "a calculated one from the Alexandria database", "space_group": "R-3m", "cell": {"a": 5.876, "c": 28.87}, "sites": [["Ba", "6c", 0, 0, 0.1284], ["Ba", "6c", 0, 0, 0.2824], ["Ga", "6c", 0, 0, 0.4053], ["Nb", "3a", 0, 0, 0], ["Nb", "3b", 0, 0, 0.5], ["O", "18h", 0.1551, 0.8449, 0.4565], ["O", "18h", 0.1639, 0.8361, 0.04]]}}, "notes_on_the_results": {"notes": ["Through its 12 O, Ba1 shares faces with 7 Ba, 3 Ga and 4 Nb, and corners with 9 Ba and 3 Ga. Through its 12 O, Ba2 shares faces with 7 Ba, 4 Ga and 3 Nb, and corners with 9 Ba and 3 Nb. Through its 6 O, Ga shares faces with 7 Ba and 1 Nb, and corners with 3 Ba and 3 Nb. Through its 6 O, Nb1 shares faces with 8 Ba, and corners with 6 Ga. Through its 6 O, Nb2 shares faces with 6 Ba and 2 Ga, and corners with 6 Ba.", "The crystal lies 45 meV per atom above another structure of this formula, one from Alexandria in space group Fm-3m. That structure has a formation energy of −2.943 eV per atom and 13.1 Å³ per atom, and is listed with 10 atoms in its primitive cell. On its own mesh of k-points, that structure's gap is 3.8 eV in r²SCAN.", "No moments survive from a start with parallel spins.", "The band gap is direct, at Γ."]}, "run_times": {"relaxation_and_ground_state": ["The learned potential PET-MAD, first guess at the structure, which DFT may not use (20 atoms): 12 s on 4 vCPUs (AMD EPYC).", "r²SCAN single point, 2 runs (20 atoms): 14 s (32 k-points, spin-polarised) and 19 s (196 k-points) on 4 vCPUs (AMD EPYC).", "r²SCAN relaxation (20 atoms, 32 k-points, 6 steps): 16 s on 4 vCPUs (AMD EPYC).", "r²SCAN single point with band energies (20 atoms, 32 k-points, bands at 39 k-points): 8 s on 16 vCPUs (AMD EPYC).", "r²SCAN single point with band energies (20 atoms, 32 k-points, bands at 3 k-points): 9 s on 4 vCPUs (AMD EPYC).", "Together these used 6.8 vCPU-minutes."]}}